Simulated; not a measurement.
{"material": "HfW₂ on Ge(001)", "family": "metallic compounds on silicon and germanium", "design": {"semiconductor": "Ge", "face": "(001)", "contact": "HfW2"}, "name": "HfW₂ on Ge(001)", "semiconductor": "Ge", "semiconductor_face": "(001)", "contact": "HfW2", "contact_structure": "relaxed from COD 1538989", "contact_space_group": "Fd-3m", "spin": "none, so any magnetic order is left out", "terminating_element": null, "segregated_element": null, "method": "Periodic cells of alternating semiconductor and contact, each with two interfaces and its own orientation of the contact, which takes the strain. The learned potential PET-MAD chose each cell's endings and arrangement. Our DFT code then relaxed all but the semiconductor's middle in r²SCAN (PAW, 480 eV). A barrier joins r²SCAN's Fermi level to the bulk's HSE06 band edges through the electrostatic potential in that middle, with spin–orbit coupling in the valence edge. It and the interface energy are means of the cell's two interfaces. The interface energy is against the bulk semiconductor and the strained contact, whose strain energy is the learned potential's, at the chemical potentials given, and against the pure element for any added atoms. A relaxation has settled once its forces are under 0.12 eV/Å and the next step promises under 0.03 eV, or once they are under 0.35 eV/Å and two steps have gained under 0.03 eV.", "check_against_measurements": {"summary": "This method failed its comparison with measurements on such contacts. Against published barriers of 12 compound contacts on Si and Ge, half of them sputtered nitrides and most with one reading, it was 0.30 eV off (root mean square). The difference between two contacts was 0.36 eV off, which is worse than the 0.26 eV of predicting none, and had the right sign in only 7 of 18 pairs that differ by 0.2 eV or more. Three of the nitrides, including the worst miss, had an amorphous layer at the interface, which the calculation lacks, but it fails without them too. SiGe and interface energies are unchecked. So these values are this method's, and aren't known to be a real contact's.", "properties": {}}, "known_limit": "In the comparison with measurements, six of the seven contacts on Ge whose electron barriers were calculated under 0.35 eV measure 0.49 to 0.60 eV. So a low calculated electron barrier on Ge, or a high one for holes, is probably not a real contact's.", "notes": ["every interface is clean and at 0 K; the search lets the outer 3 to 4 Å of each crystal mix, which for a reactive metal can take up most or all of the contact, as that may be only 11 Å thick", "the search is short and can miss the lowest arrangement, and the barriers have no image lowering or band bending", "the k-mesh is shifted to leave out the zone's centre, so states at a band's very edge aren't sampled; a negative barrier means that the Fermi level lies in the band, and its size is rough", "VASP supplied the band edges' small steps from the k-mesh to the true extrema, and the spin–orbit shift"], "caution": "Some of these results are doubtful; see the notes after them.", "electron_barrier_eV": 0.45, "hole_barrier_eV": 0.21, "hse06_band_gap_eV": 0.65, "interface_energy_J_per_m2": 0.58, "values_are": "means over the cells", "cells_without_a_result": 0, "barrier_standard_error_eV": 0.26, "barrier_standard_error_is": "from the difference between a cell's two interfaces", "chemical_potentials_against_the_elements_eV": {"Ge": 0.0, "Hf": -0.25, "W": -0.12}, "cells": [{"contact_face": "(111)", "contact_strains_percent": [5.8, 1.8], "area_angstrom2": 80.5, "formula": "Ge93Hf26W39", "electron_barrier_eV": 0.37, "hole_barrier_eV": 0.28, "interface_energy_J_per_m2": 0.4, "k_mesh": [6, 2, 1], "largest_force_eV_per_angstrom": 0.082, "relaxation_settled": true, "thickest_mixed_layer_angstrom": 0.7, "contact_atoms": 65, "contact_atoms_over_3.6_angstrom_from_the_semiconductors": 45, "structure_from_the_learned_potential": {"lattice_angstrom": [[4.013, 4.013, 0.0], [-12.04, 8.027, 0.0], [4.951, -0.949, 41.21]], "species": ["W", "W", "W", "W", "W", "W", "W", "W", "W", "Hf", "Hf", "Hf", "W", "W", "W", "Hf", "Hf", "Hf", "Ge", "Ge", "Ge", "Ge", "Ge", "Ge", "Ge", "Ge", "Hf", "Ge", "Ge", "Ge", "Ge", "Ge", "Ge", "Ge", "Ge", "Ge", "Ge", "Ge", "Ge", "Ge", "Ge", "Ge", "Ge", "Ge", "Ge", "Ge", "Ge", "Ge", "Ge", "Ge", "Ge", "Ge", "Ge", "Ge", "Ge", "Ge", "Ge", "Ge", "Ge", "Ge", "Ge", "Ge", "Ge", "Ge", "Ge", "Ge", "Ge", "Ge", "Ge", "Ge", "Ge", "Ge", "Ge", "Ge", "Ge", "Ge", "Ge", "Ge", "Ge", "Ge", "Ge", "Ge", "Ge", "Ge", "Ge", "Ge", "Ge", "Ge", "Ge", "Ge", "Ge", "Ge", "Ge", "Ge", "Ge", "Ge", "Ge", "Ge", "Ge", "Ge", "Ge", "Ge", "Ge", "Ge", "Hf", "Ge", "Ge", "Ge", "Ge", "Ge", "Ge", "Ge", "Ge", "Hf", "Hf", "Hf", "W", "W", "W", "Hf", "Hf", "Hf", "W", "W", "W", "W", "W", "W", "W", "W", "W", "Hf", "Hf", "Hf", "W", "W", "W", "Hf", "Hf", "Hf", "W", "W", "W", "W", "W", "W", "W", "W", "W", "Hf", "Hf", "Hf", "W", "W", "W", "Hf", "Hf", "Hf"], "cartesian_positions_angstrom": [[-8.8, 8.701, -16.339], [2.572, 3.349, -16.343], [-5.443, 5.343, -16.317], [-6.789, 10.693, -16.316], [-3.43, 7.356, -16.302], [-2.097, 2.019, -16.306], [-0.106, 4.011, -16.308], [-8.11, 6.018, -16.288], [-2.76, 4.676, -16.294], [-6.127, 8.036, -14.813], [-0.726, 6.675, -14.805], [0.591, 1.311, -14.82], [-9.251, 7.149, -14.209], [-3.927, 5.813, -14.165], [1.46, 4.505, -14.181], [-8.383, 10.318, -13.782], [-6.936, 4.824, -13.749], [-1.681, 3.578, -13.697], [1.035, 2.721, -12.452], [-7.566, 7.945, -12.414], [-0.822, 0.959, -12.309], [-2.211, 6.296, -12.268], [-4.372, 4.127, -12.259], [-5.269, 6.962, -12.231], [-4.89, 9.655, -12.094], [0.238, 5.611, -12.154], [-10.3, 8.158, -11.781], [-8.105, 10.078, -11.02], [-2.097, 1.893, -10.266], [-5.187, 6.047, -9.903], [1.75, 2.082, -9.87], [-2.675, 6.068, -9.844], [-5.974, 9.969, -9.822], [-2.056, 3.943, -8.721], [-5.998, 4.056, -8.574], [1.93, 4.109, -8.543], [-10.013, 8.039, -8.462], [-5.886, 7.956, -8.452], [-3.984, 3.943, -7.158], [-0.096, 4.028, -7.167], [3.97, 4.0, -7.118], [-7.959, 8.034, -7.102], [-3.918, 8.107, -7.037], [-0.01, 2.016, -5.712], [-8.018, 6.069, -5.636], [-8.026, 10.037, -5.679], [-0.018, 5.998, -5.684], [-3.991, 6.002, -5.717], [-6.02, 10.033, -4.257], [-2.007, 6.02, -4.257], [-6.02, 6.02, -4.257], [2.007, 2.007, -4.257], [-2.007, 2.007, -4.257], [-10.033, 8.027, -2.838], [-2.007, 8.027, -2.838], [-6.02, 8.027, -2.838], [2.007, 4.013, -2.838], [-2.007, 4.013, -2.838], [-4.013, 8.027, -1.419], [0.0, 4.013, -1.419], [-4.013, 4.013, -1.419], [-8.027, 8.027, -1.419], [4.013, 4.013, -1.419], [-8.027, 6.02, 0.0], [0.0, 6.02, 0.0], [-4.013, 6.02, 0.0], [-8.027, 10.033, 0.0], [0.0, 2.007, 0.0], [-2.007, 6.02, 1.419], [2.007, 2.007, 1.419], [-2.007, 2.007, 1.419], [-6.02, 6.02, 1.419], [-6.02, 10.033, 1.419], [-2.007, 8.027, 2.838], [2.007, 4.013, 2.838], [-2.007, 4.013, 2.838], [-6.02, 8.027, 2.838], [-10.033, 8.027, 2.838], [0.0, 4.013, 4.257], [-8.027, 8.027, 4.257], [4.013, 4.013, 4.257], [-4.013, 4.013, 4.257], [-4.013, 8.027, 4.257], [0.046, 6.026, 5.637], [-8.023, 10.023, 5.712], [-0.001, 2.006, 5.681], [-4.037, 6.041, 5.716], [-8.057, 6.0, 5.683], [-1.933, 6.107, 7.034], [-2.005, 2.062, 7.107], [-10.053, 9.983, 7.12], [-6.012, 9.929, 7.166], [-6.1, 6.038, 7.153], [-2.092, 4.139, 8.449], [2.007, 4.019, 8.472], [-9.938, 7.941, 8.541], [-5.992, 4.026, 8.57], [-6.105, 7.964, 8.715], [-0.084, 4.056, 9.825], [-3.98, 7.35, 9.84], [-7.952, 11.772, 9.867], [-4.003, 4.838, 9.896], [-8.145, 7.925, 10.266], [0.03, 1.917, 11.01], [2.12, 3.744, 11.766], [-8.45, 6.25, 12.15], [-3.096, 4.75, 12.224], [-5.922, 5.648, 12.25], [-9.087, 9.209, 12.3], [-0.411, 5.083, 12.122], [-3.75, 7.812, 12.259], [-2.11, 2.454, 12.402], [-7.332, 11.073, 12.444], [-6.471, 8.344, 13.687], [-1.202, 7.101, 13.745], [0.27, 1.648, 13.777], [-9.553, 7.475, 14.167], [-4.231, 6.101, 14.155], [1.124, 4.792, 14.207], [-8.732, 10.617, 14.813], [-7.378, 5.282, 14.8], [-2.005, 3.895, 14.81], [-5.363, 7.264, 16.287], [-8.021, 7.929, 16.297], [-0.006, 5.928, 16.287], [-6.031, 9.92, 16.298], [-2.684, 6.596, 16.297], [-10.702, 8.582, 16.337], [-4.698, 4.583, 16.312], [0.653, 3.238, 16.312], [-1.338, 1.227, 16.336], [-2.025, 3.921, 17.939], [-8.707, 10.604, 17.95], [-7.373, 5.26, 17.93], [0.21, 1.689, 18.47], [-6.479, 8.382, 18.451], [-1.133, 7.042, 18.452], [1.094, 4.815, 18.992], [-9.602, 7.487, 18.987], [-4.254, 6.153, 18.978], [3.761, 4.156, 20.611], [-6.939, 6.832, 20.595], [-1.59, 5.495, 20.602], [1.757, 2.151, 20.61], [-4.932, 8.837, 20.594], [-3.594, 3.487, 20.606], [-0.92, 2.819, 20.608], [-7.607, 9.506, 20.602], [-2.255, 8.168, 20.6], [1.079, 4.836, 22.224], [-9.626, 7.513, 22.212], [-4.272, 6.17, 22.211], [-8.732, 10.637, 22.751], [-7.398, 5.285, 22.736], [-2.045, 3.943, 22.753], [0.187, 1.716, 23.27], [-6.509, 8.407, 23.25], [-1.153, 7.064, 23.266]]}, "structure_relaxed_in_r2scan": {"lattice_angstrom": [[4.013, 4.013, 0.0], [-12.04, 8.027, 0.0], [4.942, -0.889, 41.075]], "species": ["W", "W", "W", "W", "W", "W", "W", "W", "W", "Hf", "Hf", "Hf", "W", "W", "W", "Hf", "Hf", "Hf", "Ge", "Ge", "Ge", "Ge", "Ge", "Ge", "Ge", "Ge", "Hf", "Ge", "Ge", "Ge", "Ge", "Ge", "Ge", "Ge", "Ge", "Ge", "Ge", "Ge", "Ge", "Ge", "Ge", "Ge", "Ge", "Ge", "Ge", "Ge", "Ge", "Ge", "Ge", "Ge", "Ge", "Ge", "Ge", "Ge", "Ge", "Ge", "Ge", "Ge", "Ge", "Ge", "Ge", "Ge", "Ge", "Ge", "Ge", "Ge", "Ge", "Ge", "Ge", "Ge", "Ge", "Ge", "Ge", "Ge", "Ge", "Ge", "Ge", "Ge", "Ge", "Ge", "Ge", "Ge", "Ge", "Ge", "Ge", "Ge", "Ge", "Ge", "Ge", "Ge", "Ge", "Ge", "Ge", "Ge", "Ge", "Ge", "Ge", "Ge", "Ge", "Ge", "Ge", "Ge", "Ge", "Ge", "Hf", "Ge", "Ge", "Ge", "Ge", "Ge", "Ge", "Ge", "Ge", "Hf", "Hf", "Hf", "W", "W", "W", "Hf", "Hf", "Hf", "W", "W", "W", "W", "W", "W", "W", "W", "W", "Hf", "Hf", "Hf", "W", "W", "W", "Hf", "Hf", "Hf", "W", "W", "W", "W", "W", "W", "W", "W", "W", "Hf", "Hf", "Hf", "W", "W", "W", "Hf", "Hf", "Hf"], "cartesian_positions_angstrom": [[-8.806, 8.619, -16.306], [2.559, 3.292, -16.29], [-5.455, 5.289, -16.282], [-6.79, 10.625, -16.292], [-3.44, 7.278, -16.272], [-2.105, 1.959, -16.244], [-0.099, 3.947, -16.252], [-8.126, 5.94, -16.286], [-2.773, 4.628, -16.255], [-6.134, 7.961, -14.818], [-0.724, 6.649, -14.772], [0.61, 1.265, -14.768], [-9.26, 7.06, -14.159], [-3.933, 5.737, -14.1], [1.484, 4.415, -14.099], [-8.339, 10.228, -13.805], [-6.959, 4.735, -13.762], [-1.69, 3.535, -13.705], [1.083, 2.632, -12.34], [-7.534, 7.926, -12.362], [-0.8, 0.84, -12.22], [-2.213, 6.214, -12.174], [-4.373, 4.102, -12.102], [-5.253, 6.952, -12.21], [-4.683, 9.677, -11.944], [0.238, 5.577, -12.131], [-10.265, 8.061, -11.703], [-8.045, 10.037, -11.041], [-2.12, 1.961, -10.272], [-5.17, 6.077, -9.862], [1.886, 2.155, -9.848], [-2.686, 6.084, -9.76], [-5.936, 9.964, -9.787], [-2.062, 3.968, -8.666], [-5.995, 4.09, -8.572], [1.928, 4.186, -8.514], [-10.076, 8.084, -8.498], [-5.916, 7.955, -8.425], [-4.003, 3.965, -7.129], [-0.089, 4.035, -7.142], [3.951, 4.022, -7.101], [-8.006, 8.056, -7.116], [-3.932, 8.114, -7.028], [-0.007, 2.032, -5.697], [-8.028, 6.078, -5.643], [-8.03, 10.046, -5.68], [-0.018, 6.011, -5.674], [-3.991, 6.013, -5.707], [-6.02, 10.033, -4.257], [-2.007, 6.02, -4.257], [-6.02, 6.02, -4.257], [2.007, 2.007, -4.257], [-2.007, 2.007, -4.257], [-10.033, 8.027, -2.838], [-2.007, 8.027, -2.838], [-6.02, 8.027, -2.838], [2.007, 4.013, -2.838], [-2.007, 4.013, -2.838], [-4.013, 8.027, -1.419], [0.0, 4.013, -1.419], [-4.013, 4.013, -1.419], [-8.027, 8.027, -1.419], [4.013, 4.013, -1.419], [-8.027, 6.02, 0.0], [0.0, 6.02, 0.0], [-4.013, 6.02, 0.0], [-8.027, 10.033, 0.0], [0.0, 2.007, 0.0], [-2.007, 6.02, 1.419], [2.007, 2.007, 1.419], [-2.007, 2.007, 1.419], [-6.02, 6.02, 1.419], [-6.02, 10.033, 1.419], [-2.007, 8.027, 2.838], [2.007, 4.013, 2.838], [-2.007, 4.013, 2.838], [-6.02, 8.027, 2.838], [-10.033, 8.027, 2.838], [0.0, 4.013, 4.257], [-8.027, 8.027, 4.257], [4.013, 4.013, 4.257], [-4.013, 4.013, 4.257], [-4.013, 8.027, 4.257], [0.059, 6.018, 5.647], [-8.001, 10.026, 5.7], [0.015, 2.004, 5.683], [-4.018, 6.042, 5.71], [-8.035, 6.002, 5.676], [-1.919, 6.097, 7.036], [-1.976, 2.026, 7.124], [-10.024, 9.97, 7.108], [-5.997, 9.944, 7.148], [-6.066, 6.029, 7.135], [-2.076, 4.113, 8.44], [2.067, 3.969, 8.51], [-9.857, 7.946, 8.525], [-5.943, 4.035, 8.579], [-6.062, 7.97, 8.674], [-0.066, 4.093, 9.803], [-3.947, 7.348, 9.774], [-7.873, 11.916, 9.866], [-3.959, 4.863, 9.877], [-8.068, 7.916, 10.285], [0.012, 1.985, 11.06], [2.049, 3.781, 11.72], [-8.465, 6.258, 12.148], [-3.079, 4.779, 12.223], [-5.922, 5.667, 12.121], [-9.19, 9.231, 12.234], [-0.358, 5.335, 11.972], [-3.815, 7.822, 12.191], [-2.106, 2.497, 12.381], [-7.388, 11.099, 12.358], [-6.487, 8.35, 13.726], [-1.271, 7.085, 13.785], [0.203, 1.69, 13.826], [-9.619, 7.508, 14.121], [-4.281, 6.103, 14.122], [1.052, 4.784, 14.18], [-8.764, 10.639, 14.788], [-7.381, 5.296, 14.793], [-2.053, 3.9, 14.838], [-5.388, 7.261, 16.276], [-8.057, 7.928, 16.268], [-0.057, 5.925, 16.308], [-6.069, 9.934, 16.271], [-2.738, 6.594, 16.295], [-10.739, 8.577, 16.313], [-4.726, 4.578, 16.3], [0.612, 3.241, 16.314], [-1.398, 1.227, 16.33], [-2.063, 3.918, 17.913], [-8.739, 10.602, 17.896], [-7.403, 5.263, 17.882], [0.175, 1.684, 18.44], [-6.512, 8.385, 18.413], [-1.176, 7.045, 18.431], [1.058, 4.808, 18.962], [-9.637, 7.48, 18.944], [-4.292, 6.16, 18.936], [3.74, 4.149, 20.556], [-6.963, 6.832, 20.544], [-1.618, 5.495, 20.551], [1.733, 2.148, 20.554], [-4.962, 8.836, 20.543], [-3.618, 3.482, 20.549], [-0.943, 2.808, 20.557], [-7.634, 9.505, 20.55], [-2.288, 8.171, 20.542], [1.071, 4.83, 22.159], [-9.646, 7.512, 22.154], [-4.298, 6.167, 22.137], [-8.748, 10.635, 22.684], [-7.424, 5.284, 22.659], [-2.061, 3.932, 22.666], [0.173, 1.719, 23.216], [-6.529, 8.41, 23.202], [-1.176, 7.058, 23.187]]}}, {"contact_face": "(311)", "contact_strains_percent": [5.8, -4.3], "area_angstrom2": 48.3, "formula": "Ge48Hf15W22", "electron_barrier_eV": 0.52, "hole_barrier_eV": 0.13, "interface_energy_J_per_m2": 0.76, "rough_electron_barriers_at_the_semiconductors_upper_and_lower_faces_from_the_field_in_its_middle_eV": [0.01, 1.03], "depth_of_the_deepest_atom_whose_bonding_differs_from_the_bulks_angstrom": 5.6, "k_mesh": [6, 4, 1], "largest_force_eV_per_angstrom": 0.063, "relaxation_settled": true, "thickest_mixed_layer_angstrom": 3.9, "contact_atoms": 37, "contact_atoms_over_3.6_angstrom_from_the_semiconductors": 19, "structure_from_the_learned_potential": {"lattice_angstrom": [[4.013, 4.013, 0.0], [-8.027, 4.013, 0.0], [-4.781, 0.034, 35.916]], "species": ["Hf", "W", "W", "W", "Hf", "W", "Hf", "W", "Hf", "W", "W", "Ge", "Ge", "Ge", "Ge", "Ge", "Hf", "Hf", "Ge", "Ge", "Ge", "Ge", "Ge", "Ge", "Ge", "Ge", "Ge", "Ge", "Ge", "Ge", "Ge", "Ge", "Ge", "Ge", "Ge", "Ge", "Ge", "Ge", "Ge", "Ge", "Ge", "Ge", "Ge", "Ge", "Ge", "Ge", "Ge", "Ge", "Ge", "Ge", "Ge", "Ge", "Ge", "Ge", "Ge", "Hf", "Ge", "Ge", "Ge", "Ge", "Ge", "Hf", "W", "W", "Ge", "Hf", "W", "Hf", "W", "W", "W", "Hf", "W", "Hf", "W", "W", "W", "Hf", "W", "Hf", "W", "W", "W", "Hf", "W"], "cartesian_positions_angstrom": [[0.952, 3.919, -14.474], [1.883, 0.964, -14.256], [3.899, 2.973, -14.235], [-2.134, 3.012, -14.13], [-1.201, 6.086, -13.88], [-0.51, 1.36, -13.126], [-3.774, 4.613, -12.29], [1.051, -0.323, -11.952], [2.071, 2.697, -11.899], [-0.761, 3.764, -11.809], [-2.764, 1.667, -11.678], [-1.181, 6.279, -11.023], [-0.381, 1.372, -10.483], [-3.95, 6.233, -9.878], [-2.625, 3.762, -9.906], [1.049, 3.688, -9.704], [1.929, 0.435, -9.324], [-0.185, 5.778, -8.491], [3.943, 3.969, -7.267], [-1.924, 3.739, -7.552], [1.347, 3.922, -7.179], [-4.392, 4.108, -7.04], [-4.012, 6.09, -5.649], [0.062, 2.038, -5.849], [-0.033, 5.981, -5.69], [-2.007, 2.007, -4.257], [-2.007, 6.02, -4.257], [-6.02, 6.02, -4.257], [-2.007, 4.013, -2.838], [-6.02, 4.013, -2.838], [2.007, 4.013, -2.838], [0.0, 0.0, -1.419], [0.0, 4.013, -1.419], [-4.013, 4.013, -1.419], [0.0, 2.007, 0.0], [0.0, 6.02, 0.0], [-4.013, 6.02, 0.0], [-2.007, 6.02, 1.419], [2.007, 2.007, 1.419], [-2.007, 2.007, 1.419], [-6.02, 4.013, 2.838], [2.007, 4.013, 2.838], [-2.007, 4.013, 2.838], [0.0, 4.013, 4.257], [-4.013, 4.013, 4.257], [-8.027, 4.013, 4.257], [0.068, 6.035, 5.724], [-3.991, 6.006, 5.695], [-0.048, 2.006, 5.642], [1.927, 2.009, 7.051], [-1.931, 2.086, 7.189], [-1.947, 6.061, 7.15], [1.834, 4.055, 8.487], [-1.912, 4.012, 8.723], [-6.311, 4.128, 8.781], [-4.034, 5.92, 8.971], [-3.966, 3.549, 10.191], [0.033, 4.314, 10.298], [0.57, 1.692, 10.648], [2.686, 3.408, 10.766], [-2.532, 6.541, 11.147], [-4.935, 5.058, 12.377], [-4.09, 2.131, 12.372], [-0.023, 0.276, 12.698], [-2.158, 3.891, 12.858], [0.864, 3.314, 12.955], [-2.374, 6.47, 13.707], [-1.662, 1.741, 14.627], [-4.742, 6.883, 14.865], [-0.744, 4.86, 14.852], [-6.749, 4.902, 14.876], [-3.88, 3.944, 15.17], [0.91, 3.253, 16.012], [-2.362, 6.491, 16.846], [-1.464, 3.59, 17.145], [-5.467, 5.594, 17.143], [0.555, 5.604, 17.15], [-0.535, 0.669, 17.438], [-3.827, 3.954, 18.293], [0.934, 3.208, 19.154], [-6.181, 4.31, 19.447], [-2.172, 2.302, 19.42], [-4.18, 6.307, 19.456], [-1.28, 5.423, 19.704], [-0.513, 0.634, 20.584]]}, "structure_relaxed_in_r2scan": {"lattice_angstrom": [[4.013, 4.013, 0.0], [-8.027, 4.013, 0.0], [-4.667, 0.025, 35.877]], "species": ["Hf", "W", "W", "W", "Hf", "W", "Hf", "W", "Hf", "W", "W", "Ge", "Ge", "Ge", "Ge", "Ge", "Hf", "Hf", "Ge", "Ge", "Ge", "Ge", "Ge", "Ge", "Ge", "Ge", "Ge", "Ge", "Ge", "Ge", "Ge", "Ge", "Ge", "Ge", "Ge", "Ge", "Ge", "Ge", "Ge", "Ge", "Ge", "Ge", "Ge", "Ge", "Ge", "Ge", "Ge", "Ge", "Ge", "Ge", "Ge", "Ge", "Ge", "Ge", "Ge", "Hf", "Ge", "Ge", "Ge", "Ge", "Ge", "Hf", "W", "W", "Ge", "Hf", "W", "Hf", "W", "W", "W", "Hf", "W", "Hf", "W", "W", "W", "Hf", "W", "Hf", "W", "W", "W", "Hf", "W"], "cartesian_positions_angstrom": [[0.832, 3.927, -14.484], [1.743, 0.979, -14.246], [3.76, 2.98, -14.233], [-2.249, 3.024, -14.138], [-1.34, 6.083, -13.898], [-0.622, 1.359, -13.119], [-3.908, 4.6, -12.324], [0.929, -0.343, -11.949], [1.974, 2.701, -11.876], [-0.827, 3.785, -11.84], [-2.896, 1.638, -11.723], [-1.288, 6.286, -11.003], [-0.533, 1.361, -10.454], [-4.026, 6.159, -9.856], [-2.658, 3.727, -10.01], [0.828, 3.592, -9.662], [1.784, 0.378, -9.307], [-0.215, 5.85, -8.494], [3.823, 4.014, -7.212], [-2.096, 3.761, -7.648], [1.23, 3.886, -7.132], [-4.557, 4.185, -7.103], [-4.025, 6.097, -5.646], [0.05, 2.034, -5.775], [-0.022, 5.983, -5.722], [-2.007, 2.007, -4.257], [-2.007, 6.02, -4.257], [-6.02, 6.02, -4.257], [-2.007, 4.013, -2.838], [-6.02, 4.013, -2.838], [2.007, 4.013, -2.838], [0.0, 0.0, -1.419], [0.0, 4.013, -1.419], [-4.013, 4.013, -1.419], [0.0, 2.007, 0.0], [0.0, 6.02, 0.0], [-4.013, 6.02, 0.0], [-2.007, 6.02, 1.419], [2.007, 2.007, 1.419], [-2.007, 2.007, 1.419], [-6.02, 4.013, 2.838], [2.007, 4.013, 2.838], [-2.007, 4.013, 2.838], [0.0, 4.013, 4.257], [-4.013, 4.013, 4.257], [-8.027, 4.013, 4.257], [0.068, 6.025, 5.707], [-3.976, 6.007, 5.687], [-0.042, 2.011, 5.623], [1.929, 1.988, 7.023], [-1.929, 2.063, 7.166], [-1.926, 6.042, 7.149], [1.867, 4.032, 8.464], [-1.888, 3.983, 8.678], [-6.372, 4.16, 8.73], [-4.022, 5.91, 8.932], [-3.903, 3.595, 10.224], [0.042, 4.339, 10.255], [0.558, 1.711, 10.592], [2.658, 3.377, 10.724], [-2.548, 6.468, 11.115], [-4.99, 5.071, 12.366], [-4.111, 2.154, 12.34], [-0.058, 0.295, 12.636], [-2.23, 3.884, 12.866], [0.836, 3.311, 12.944], [-2.421, 6.497, 13.675], [-1.702, 1.741, 14.614], [-4.786, 6.874, 14.847], [-0.775, 4.879, 14.817], [-6.798, 4.903, 14.842], [-3.909, 3.969, 15.165], [0.879, 3.248, 15.981], [-2.4, 6.498, 16.808], [-1.488, 3.593, 17.115], [-5.502, 5.598, 17.122], [0.529, 5.606, 17.112], [-0.566, 0.665, 17.408], [-3.851, 3.956, 18.258], [0.909, 3.206, 19.107], [-6.204, 4.313, 19.409], [-2.196, 2.302, 19.379], [-4.206, 6.309, 19.416], [-1.294, 5.417, 19.676], [-0.545, 0.636, 20.533]]}}], "notes_on_the_results": {"notes": ["the chemical potentials given are in the middle of the range that the two crystals allow; the search could add or remove atoms at those, as if from a reservoir, and the interface energy includes what that gained; had the two crystals been their only source, with pure elements left over, the same cells would give about 0.7 J/m², or less if those elements reacted in turn", "at electron barriers under 0.28 eV the Fermi level is inside r²SCAN's own conduction band, whose electrons may hold the barrier up", "at hole barriers under 0.02 eV the Fermi level is inside r²SCAN's own valence band, whose holes may hold the barrier up", "in 1 of its 2 cells the two crystals have mixed, so the interface isn't abrupt: the barrier there is that of the mixed layer found, and not of the contact's own crystal and face, and the interface energy includes the heat of that reaction, as far as this thin cell and short search let it go"]}, "run_times": ["structure search with the learned potential PET-MAD, 3 runs (85 to 158 atoms): 443 to 720 s each on 16 vCPUs (AMD EPYC).", "r²SCAN relaxation in our DFT code, 2 runs (85 to 158 atoms): 191 to 473 s each on 16 vCPUs (AMD EPYC, Intel Xeon).", "r²SCAN single point in our DFT code (158 atoms): 630 s on 60 vCPUs (AMD EPYC).", "r²SCAN single point in our DFT code (85 atoms): 142 s on 16 vCPUs (AMD EPYC)."]}